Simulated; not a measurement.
{"material": "amorphous SiO₂/largely crystalline HfO₂ with an oxide layer of Mg, at 10.9×10¹⁴ cations/cm²", "family": "thinner and thicker dipole layers between amorphous silica and largely crystalline hafnia", "design": {"dopant": "Mg", "codopant": null, "share": 50, "cations": 12}, "added_cations_1e14_per_cm2": {"Mg": 10.88}, "method": "Learned potentials made this structure. NEP89 quenched the two films, and PET-MAD relaxed them, and then, with every mass set to 25 u, melted the middle of the stack at 5000 K, held it at 3200 K for 4.5 ps, cooled it to 1400 K in 9 ps and then to 100 K, and relaxed it. r²SCAN at 500 eV (PAW, Γ point, dipole correction) then relaxed it for up to 12 steps, towards 0.12 eV/Å. Atoms tagged 0 stayed where the potentials put them, and those tagged 2 moved as one body. The undoped stacks' and crystalline oxides' values were calculated beforehand in the DFT code, with the same PAW files. A threshold shift is the vacuum step of a blank, which is the same stack with a layer of HfO₂, less this stack's. The blank's layer has as many cations as this one. What HSE06 adds to the blank is taken from a blank with eight. No cell was tested for whether bonds still join the silica to the hafnia.", "check_against_measurements": "At this dose the method failed its check. With La, Al and Y, mean shifts from the blank were 0.37 V off, where predicting no shift gives 0.29, though the three came out in the measured order. From the stack with no layer, which wasn't the check's zero, they were 0.20 V off. The measured values were interpolated or scaled from other doses, and the other elements and quantities are unchecked at this one. Measured with Mg alone, in other stacks: −0.2 V (Ritzenthaler et al., ICICDT 2015) and −0.5 V (Sato et al., VLSI Symposium 2008), both at unknown doses.", "limits": "There is no silicon channel, gate metal or fixed charge, and the layer was put at the interface by hand. The potentials have no explicit long-range electrostatics. PET-MAD's energies favour large dipoles more than r²SCAN's do, so it probably exaggerates differences between layers. The slab's free faces can set its gap. The melt's height is fixed by an assumed volume for each oxide, which the added thickness mostly repeats.", "note": "This is one small glass. Its step scatters from glass to glass by 0.6 to 1.2 V, depending on the layer, so only the mean of many is a prediction. A state's shares are as the DFT code divides it among the atoms, and another division would give other shares.", "zero_of_the_shifts": "The blank only adds HfO₂ to HfO₂, which should shift nothing, yet its vacuum step lies 0.41 ± 0.05 V from that of the stack with no layer, for an unknown cause. So the zero of these shifts is unsure by about that much, and those from the blank were mostly more negative than the measured ones.", "threshold_shift_of_all_cells_V": {"mean": -0.498, "standard_error": 0.091, "cells": 128, "mean_from_the_stack_with_no_layer": -0.088}, "r2SCAN": {"vacuum_step_hafnia_less_silica_eV": -2.394, "slab_gap_eV": 2.908, "highest_filled_state_shares": {"Si": 0.04, "O": 0.94, "Hf": 0.0, "Mg": 0.02}, "lowest_empty_state_shares": {"Si": 0.01, "O": 0.51, "Hf": 0.32, "Mg": 0.16}, "threshold_shift_V": 0.965, "largest_force_left_eV_per_angstrom": 0.098, "dopants": {"Mg": {"effective_coordination_number": 4.13, "oxygen_bond_angstrom": 2.015, "share_of_its_oxygens_on_Si": 0.59, "share_of_its_oxygens_on_Hf": 0.47}}, "Si_O_Si_bridges": 39, "oxygens_on_one_Si": 18, "O_O_bonds": 0}, "structure_from_the_learned_potentials": {"cell_angstrom": [10.5, 10.5, 29.0], "elements": "Si Si O O O Si O Si Si O O Si O O Si O O O O O O Si O O Si Si Si Si O O O Si O O O O Si O Si O O O O O Si O O O Si O O Si O Si O O Si O O O Si O Si O O O O O Si O Si O O O O Hf O Hf O Hf O O Hf O Hf Hf O O Hf O O O Hf O Hf O Hf O O O Hf O Hf O Hf Hf O Hf O O O O O O O O O O O O Hf O O O O Hf Hf O O Hf O O O Hf Hf Hf O Hf O O Hf O O O Mg O O Mg Mg Mg Mg O O O Mg Mg O O O Mg O Mg Mg O O Mg Mg O", "tags": "011011000100011110110110101111011001110111111100100100111010000011000100212111112222122221121212211111221112212111212121221212121222212221112211111111111111111111111111", "positions_angstrom": [[5.265, 9.789, 6.339], [7.485, 5.792, 9.376], [8.653, 1.55, 15.269], [4.364, 3.748, 6.744], [8.547, 5.229, 10.527], [9.024, 3.081, 14.781], [2.082, 4.79, 7.395], [4.171, 7.804, 8.352], [0.012, 1.104, 7.066], [2.312, 9.957, 12.71], [4.382, 6.175, 8.072], [0.307, 8.926, 6.074], [2.952, 1.602, 7.549], [0.049, 8.903, 11.892], [9.063, 8.437, 11.432], [0.341, 9.054, 14.466], [10.246, 3.395, 11.379], [5.263, 8.869, 7.717], [9.575, 1.095, 12.365], [1.836, 7.327, 13.047], [6.665, 4.502, 8.865], [5.036, 6.989, 10.913], [1.794, 2.934, 9.272], [0.81, 10.486, 6.178], [1.162, 8.838, 13.022], [8.231, 9.89, 6.311], [5.66, 4.61, 14.773], [9.366, 8.681, 15.195], [5.311, 3.457, 13.648], [1.666, 1.95, 12.462], [0.596, 0.721, 8.564], [1.025, 5.838, 12.817], [1.918, 4.602, 16.081], [3.448, 6.298, 5.703], [4.139, 8.991, 5.413], [8.454, 7.26, 12.351], [2.728, 0.84, 11.884], [7.781, 2.172, 9.671], [2.056, 1.378, 8.882], [4.22, 5.674, 11.204], [9.32, 8.159, 9.878], [9.321, 9.76, 16.438], [6.498, 6.828, 10.139], [9.31, 7.192, 15.85], [10.085, 4.712, 10.455], [4.151, 1.428, 12.367], [1.498, 8.148, 5.283], [10.365, 4.466, 8.871], [0.073, 2.312, 12.51], [6.758, 9.815, 5.653], [2.825, 8.132, 7.494], [6.465, 3.047, 9.6], [8.307, 6.558, 8.164], [2.994, 7.885, 5.886], [4.184, 8.029, 9.932], [2.632, 0.672, 10.255], [5.541, 2.353, 12.445], [8.932, 0.849, 6.703], [4.386, 5.643, 14.799], [9.318, 9.075, 5.385], [3.603, 5.219, 6.964], [0.397, 2.699, 6.956], [4.455, 2.186, 7.351], [5.073, 0.924, 6.514], [5.806, 3.193, 11.098], [0.504, 5.807, 11.257], [5.297, 2.321, 8.75], [10.45, 8.149, 7.493], [1.056, 3.74, 8.064], [5.229, 7.68, 12.39], [9.045, 8.014, 8.322], [8.076, 9.159, 7.744], [2.112, 5.831, 23.657], [3.658, 10.085, 18.082], [9.107, 5.831, 23.653], [9.183, 8.767, 18.348], [8.056, 9.158, 14.355], [3.787, 6.074, 19.588], [7.294, 7.645, 17.775], [7.354, 1.023, 19.664], [9.101, 3.021, 23.713], [2.106, 0.58, 23.663], [0.358, 1.872, 23.291], [0.362, 0.619, 21.707], [9.099, 3.578, 18.3], [9.114, 9.71, 22.193], [9.112, 0.582, 23.665], [0.358, 3.345, 21.905], [3.86, 7.12, 23.289], [5.715, 3.833, 16.198], [5.49, 7.329, 19.569], [5.609, 8.27, 23.716], [7.241, 6.256, 19.584], [5.605, 0.58, 23.649], [2.118, 8.72, 18.539], [7.367, 0.613, 21.707], [2.11, 4.458, 22.186], [9.031, 7.241, 19.711], [0.175, 2.264, 17.786], [9.123, 2.059, 19.786], [5.635, 3.546, 18.206], [5.553, 10.03, 19.94], [9.105, 4.456, 22.187], [7.345, 5.867, 21.707], [0.39, 6.089, 19.607], [3.843, 0.972, 19.617], [0.089, 2.824, 14.127], [5.602, 4.46, 22.19], [2.112, 3.023, 23.714], [7.46, 10.095, 18.259], [2.11, 8.273, 23.715], [2.173, 1.827, 16.051], [2.124, 10.051, 20.122], [2.104, 2.077, 19.514], [7.364, 8.591, 21.904], [9.27, 9.965, 20.008], [5.605, 5.828, 23.668], [3.589, 7.454, 17.702], [3.847, 0.611, 21.702], [9.115, 4.718, 20.031], [5.61, 9.702, 22.186], [5.602, 3.021, 23.714], [2.075, 4.809, 20.029], [3.86, 8.587, 21.896], [7.401, 4.955, 18.027], [3.854, 1.871, 23.283], [2.101, 3.257, 17.66], [3.856, 3.335, 21.888], [5.607, 4.776, 19.965], [7.359, 7.12, 23.291], [0.362, 8.591, 21.894], [0.364, 5.868, 21.702], [7.352, 3.341, 21.894], [0.393, 0.964, 19.609], [0.362, 7.124, 23.285], [2.111, 9.709, 22.188], [3.864, 5.864, 21.705], [5.639, 8.995, 18.14], [3.818, 4.745, 18.025], [0.445, 7.616, 18.09], [7.355, 1.874, 23.285], [9.114, 8.27, 23.717], [10.321, 5.693, 13.874], [5.616, 2.087, 19.787], [7.683, 6.143, 16.369], [7.379, 2.276, 17.91], [9.15, 4.069, 16.087], [8.399, 5.508, 13.178], [8.196, 0.476, 13.588], [8.03, 0.979, 11.064], [0.282, 0.813, 16.383], [8.23, 3.604, 13.534], [2.197, 4.808, 13.171], [0.241, 4.862, 18.011], [3.441, 5.864, 16.438], [6.909, 8.376, 12.902], [5.625, 10.269, 16.473], [6.719, 1.281, 12.662], [7.947, 9.606, 11.628], [2.022, 3.356, 14.48], [4.022, 2.234, 17.854], [0.086, 5.52, 15.909], [3.938, 0.816, 16.483], [0.637, 10.172, 18.059], [6.939, 5.633, 14.628], [3.757, 6.116, 12.996], [7.44, 0.601, 16.526], [2.164, 7.318, 19.954]]}, "structure_after_r2SCAN": {"cell_angstrom": [10.5, 10.5, 29.0], "elements": "Si Si O O O Si O Si Si O O Si O O Si O O O O O O Si O O Si Si Si Si O O O Si O O O O Si O Si O O O O O Si O O O Si O O Si O Si O O Si O O O Si O Si O O O O O Si O Si O O O O Hf O Hf O Hf O O Hf O Hf Hf O O Hf O O O Hf O Hf O Hf O O O Hf O Hf O Hf Hf O Hf O O O O O O O O O O O O Hf O O O O Hf Hf O O Hf O O O Hf Hf Hf O Hf O O Hf O O O Mg O O Mg Mg Mg Mg O O O Mg Mg O O O Mg O Mg Mg O O Mg Mg O", "tags": "011011000100011110110110101111011001110111111100100100111010000011000100212111112222122221121212211111221112212111212121221212121222212221112211111111111111111111111111", "positions_angstrom": [[5.265, 9.789, 6.339], [7.486, 5.796, 9.368], [8.821, 1.656, 15.203], [4.364, 3.748, 6.744], [8.555, 5.259, 10.542], [9.119, 3.199, 14.693], [2.082, 4.79, 7.395], [4.171, 7.804, 8.352], [0.012, 1.104, 7.066], [2.397, 10.022, 12.681], [4.382, 6.175, 8.072], [0.307, 8.926, 6.074], [2.952, 1.602, 7.549], [0.115, 9.005, 11.822], [9.118, 8.526, 11.402], [0.446, 9.132, 14.39], [10.308, 3.497, 11.374], [5.263, 8.869, 7.717], [9.653, 1.175, 12.315], [1.893, 7.4, 12.952], [6.665, 4.502, 8.865], [5.093, 7.04, 10.881], [1.787, 2.931, 9.275], [0.81, 10.486, 6.178], [1.233, 8.913, 12.94], [8.231, 9.89, 6.311], [5.745, 4.778, 14.645], [9.477, 8.767, 15.122], [5.349, 3.544, 13.617], [1.743, 2.019, 12.414], [0.596, 0.721, 8.564], [1.083, 5.913, 12.696], [2.017, 4.727, 15.906], [3.448, 6.298, 5.703], [4.139, 8.991, 5.413], [8.531, 7.347, 12.317], [2.806, 0.898, 11.854], [7.813, 2.186, 9.602], [2.056, 1.378, 8.882], [4.339, 5.696, 11.182], [9.343, 8.196, 9.863], [9.454, 9.872, 16.334], [6.542, 6.883, 10.106], [9.444, 7.278, 15.752], [10.108, 4.782, 10.424], [4.213, 1.49, 12.372], [1.498, 8.148, 5.283], [10.365, 4.466, 8.871], [0.152, 2.387, 12.458], [6.758, 9.815, 5.653], [2.825, 8.132, 7.494], [6.486, 3.04, 9.568], [8.307, 6.558, 8.164], [2.994, 7.885, 5.886], [4.188, 8.049, 9.927], [2.686, 0.696, 10.241], [5.606, 2.41, 12.441], [8.932, 0.849, 6.703], [4.459, 5.787, 14.691], [9.318, 9.075, 5.385], [3.603, 5.219, 6.964], [0.397, 2.699, 6.956], [4.455, 2.186, 7.351], [5.073, 0.924, 6.514], [5.873, 3.208, 11.079], [0.548, 5.909, 11.145], [5.297, 2.321, 8.75], [10.45, 8.149, 7.493], [1.056, 3.74, 8.064], [5.269, 7.76, 12.345], [9.045, 8.014, 8.322], [8.076, 9.159, 7.744], [2.236, 6.207, 23.521], [3.822, 10.279, 17.964], [9.231, 6.207, 23.518], [9.306, 9.047, 18.266], [8.144, 9.215, 14.316], [3.868, 6.353, 19.422], [7.431, 7.9, 17.646], [7.485, 1.338, 19.528], [9.224, 3.397, 23.577], [2.23, 0.956, 23.527], [0.482, 2.248, 23.155], [0.486, 0.995, 21.572], [9.231, 3.857, 18.162], [9.238, 10.086, 22.058], [9.236, 0.958, 23.529], [0.481, 3.721, 21.769], [3.983, 7.497, 23.154], [5.869, 4.082, 16.098], [5.575, 7.636, 19.384], [5.733, 8.646, 23.581], [7.35, 6.552, 19.428], [5.729, 0.956, 23.514], [2.225, 8.978, 18.419], [7.491, 0.989, 21.571], [2.234, 4.834, 22.05], [9.122, 7.553, 19.628], [0.307, 2.509, 17.624], [9.261, 2.379, 19.648], [5.747, 3.816, 18.089], [5.699, 10.354, 19.818], [9.228, 4.832, 22.052], [7.469, 6.243, 21.571], [0.489, 6.374, 19.465], [3.98, 1.238, 19.462], [0.178, 2.932, 14.058], [5.726, 4.836, 22.054], [2.236, 3.399, 23.578], [7.592, 10.375, 18.148], [2.233, 8.649, 23.579], [2.31, 1.959, 15.881], [2.253, 10.381, 19.981], [2.256, 2.376, 19.336], [7.488, 8.967, 21.769], [9.394, 10.31, 19.888], [5.728, 6.204, 23.532], [3.564, 7.597, 17.568], [3.971, 0.987, 21.566], [9.236, 5.041, 19.895], [5.734, 10.078, 22.05], [5.726, 3.397, 23.578], [2.182, 5.148, 19.923], [3.984, 8.963, 21.761], [7.522, 5.215, 17.902], [3.978, 2.247, 23.147], [2.264, 3.391, 17.442], [3.98, 3.711, 21.753], [5.719, 5.104, 19.828], [7.482, 7.496, 23.155], [0.486, 8.967, 21.759], [0.488, 6.244, 21.566], [7.476, 3.717, 21.759], [0.528, 1.269, 19.457], [0.486, 7.5, 23.149], [2.235, 10.085, 22.052], [3.987, 6.24, 21.57], [5.815, 9.276, 18.026], [3.906, 4.931, 17.902], [0.537, 7.897, 18.01], [7.479, 2.25, 23.15], [9.238, 8.647, 23.581], [10.378, 5.751, 13.741], [5.729, 2.398, 19.668], [7.765, 6.329, 16.202], [7.493, 2.534, 17.785], [9.238, 4.211, 15.974], [8.46, 5.556, 13.002], [8.292, 0.509, 13.524], [8.084, 1.046, 11.028], [0.346, 1.023, 16.223], [8.265, 3.678, 13.474], [2.266, 4.894, 13.027], [0.34, 5.147, 17.862], [3.487, 6.038, 16.304], [6.967, 8.405, 12.892], [5.769, 10.458, 16.312], [6.782, 1.349, 12.696], [8.01, 9.694, 11.63], [2.148, 3.436, 14.305], [4.193, 2.412, 17.66], [0.181, 5.633, 15.752], [4.074, 0.966, 16.315], [0.752, 10.448, 17.933], [7.009, 5.809, 14.444], [3.792, 6.227, 12.916], [7.526, 0.838, 16.416], [2.282, 7.644, 19.864]]}, "run_times": ["melt and quench of 2 cells with the learned potential PET-MAD, 64 runs (168 atoms): 2,048 to 5,435 s each on 4 vCPUs (AMD EPYC, Intel Xeon).", "r²SCAN relaxation, 128 runs (168 atoms): 111 to 1,016 s each on 16 vCPUs (AMD EPYC, Intel Xeon).", "HSE06 single point, 4 runs (168 atoms): 385 to 671 s each on 16 vCPUs (AMD EPYC, Intel Xeon)."]}